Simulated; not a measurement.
{"formula": "InSnSbSe", "space_group": "R3m", "property": "Seebeck coefficient against doping and temperature", "of": {"carriers": "holes"}, "method": {"name": "Boltzmann equation at a constant relaxation time, on r²SCAN's bands with spin–orbit coupling and without rVV10", "program": "The DFT code and BoltzTraP2 26.3.1", "known_error": "In our tests on six undoped semimetals at 300 K, it had the wrong sign in four, and missed the measured coefficients by 9 to 177 μV/K. In later tests with the DFT code on ScAs and WSi₂, whose bands overlap by over 1 eV, it had the right signs, and missed their small coefficients by up to 7 μV/K. Our only test on a doped crystal whose bands overlap by over 0.1 eV in r²SCAN was Cu₃SbSe₄, which is really a semiconductor, and there it missed measured coefficients by up to 340 μV/K."}, "notes": ["BoltzTraP2 interpolated the bands from 611 k-points that symmetry leaves distinct, and misses further points near the edges by about 2 meV.", "Each mass is that of one parabolic band with as many holes and the same conductivity or Seebeck coefficient. Those are of the holes alone, and count the undoped crystal's own among them.", "While one sign of carrier conducts, the coefficient depends on how the relaxation time changes with energy, and not on its length. The second set of values has scattering in proportion to the density of states, which in doped crystals missed measurements by more, nearly always falling short, and sometimes had the wrong sign. Among undoped semimetals it had the measured sign in CoSi, NbP, NbAs, TaAs and ScAs, but on r²SCAN's bands not in Fe₂VAl.", "Doping only moves the Fermi level in the static crystal's bands, which is crude at 10²¹ per cm³. Phonon drag and polarons are left out, and whether the crystal can be so doped or so heated isn't calculated."], "caution": "Some of these results are doubtful; see the notes after them.", "values": {"net_doping_per_cm3": [1e+18, 1e+19, 1e+20, 1e+21], "seebeck_coefficient_microvolt_per_K": {"300 K": [23, 24, 27, 21], "600 K": [27, 29, 46, 41], "900 K": [23, 26, 49, 59]}, "seebeck_coefficient_with_scattering_by_density_of_states_microvolt_per_K": {"300 K": [-51, -45, -5, 13], "600 K": [-58, -58, -48, 17], "900 K": [-48, -49, -52, 9]}, "seebeck_coefficient_by_axis_microvolt_per_K": {"a": {"300 K": [25, 26, 29, 21], "600 K": [30, 32, 49, 42], "900 K": [26, 29, 52, 60]}, "c": {"300 K": [-9, -9, -9, 5], "600 K": [-16, -16, -15, 15], "900 K": [-17, -17, -16, 43]}}, "conductivity_over_relaxation_time_1e18_per_ohm_m_s": {"300 K": [19, 19, 23, 64], "600 K": [21, 21, 24, 63], "900 K": [23, 23, 26, 61]}, "conductivity_over_relaxation_time_by_axis_1e18_per_ohm_m_s": {"a": {"300 K": [27, 27, 33, 94], "600 K": [29, 29, 34, 93], "900 K": [33, 33, 36, 90]}, "c": {"300 K": [3.8, 3.8, 3.6, 3.5], "600 K": [4.0, 3.9, 3.7, 3.5], "900 K": [4.1, 4.0, 3.9, 3.8]}}, "undoped_seebeck_coefficient_microvolt_per_K": {"300 K": 23, "600 K": 26, "900 K": 23}, "undoped_seebeck_coefficient_with_scattering_by_density_of_states_microvolt_per_K": {"300 K": -51, "600 K": -58, "900 K": -48}, "undoped_seebeck_coefficient_by_axis_microvolt_per_K": {"a": {"300 K": 25, "600 K": 29, "900 K": 25}, "c": {"300 K": -9, "600 K": -16, "900 K": -17}}, "undoped_conductivity_over_relaxation_time_1e18_per_ohm_m_s": {"300 K": 19, "600 K": 21, "900 K": 23}, "undoped_conductivity_over_relaxation_time_by_axis_1e18_per_ohm_m_s": {"a": {"300 K": 27, "600 K": 29, "900 K": 33}, "c": {"300 K": 3.9, "600 K": 4.0, "900 K": 4.1}}, "undoped_carriers_of_each_sign_per_cm3": {"300 K": 7.5e+19, "600 K": 8.7e+19, "900 K": 1.1e+20}, "fermi_level_below_the_valence_band_top_eV": {"300 K": [0.05, 0.05, 0.1, 0.36], "600 K": [0.03, 0.03, 0.09, 0.35], "900 K": [0.01, 0.01, 0.06, 0.34]}, "conductivity_mass_in_electron_masses": {"300 K": [0.34, 0.35, 0.36, 0.47], "600 K": [0.37, 0.37, 0.38, 0.48], "900 K": [0.39, 0.39, 0.4, 0.5]}, "seebeck_mass_in_electron_masses": {"300 K": [0.81, 0.8, 0.73, 0.82], "600 K": [0.8, 0.8, 0.8, 0.83], "900 K": [0.82, 0.82, 0.83, 0.83]}, "highest_power_factor_over_relaxation_time_1e10_W_per_m_K2_s": {"300 K": 4.3, "600 K": 13, "900 K": 22}, "doping_at_that_power_factor_per_cm3": {"300 K": 5e+20, "600 K": 6e+20, "900 K": 8e+20}, "seebeck_coefficient_at_that_power_factor_microvolt_per_K": {"300 K": 33, "600 K": 53, "900 K": 66}, "overlap_of_these_bands_eV": 0.55}, "structure": {"cell": {"a": 4.888, "c": 18.296}, "sites": [["In", "3a", 0, 0, 0], ["Sn", "3a", 0, 0, 0.4709], ["Sb", "3a", 0, 0, 0.63], ["Se", "3a", 0, 0, 0.1468]], "relaxed_in": "r²SCAN+rVV10", "starting_structure": "a calculated one from the Alexandria database"}, "ground_state": {"method": "r²SCAN+rVV10", "program": "dft", "energy_above_hull_meV_per_atom": 110, "magnetic_order": "none"}, "notes_on_the_results": {"notes": ["The undoped crystal's own electrons and holes change the coefficient by 10 μV/K or more up to 10²⁰ per cm³ at 300 K, up to 10²⁰ at 600 K and up to 10²¹ at 900 K, and the second set's often at heavier doping and lower temperature too. Those values hang on the overlap, and on giving electrons and holes the same relaxation time. r²SCAN can close a real gap. HSE06 gives these bands no gap.", "The bands have an overlap of 0.55 eV, against an overlap of 0.50 eV without spin–orbit coupling. A narrow gap or an overlap can change much with the method, and these results with it.", "Within 0.3 eV of their top, the valence bands have maxima at a point near k = (0.32, 0.32, 0) (2 valleys, in one spin–orbit branch) and at a point near k = (0.32, 0.32, 0) (2 valleys, in one spin–orbit branch, 0.18 eV lower). Here k is in the reciprocal axes of the conventional cell. Valleys with a barrier of under 15 meV between them count as one. Where the coupling parts the spins, a valley that is named for a point may lie beside it.", "If the real crystal has a gap, even HSE06 may leave it too narrow or closed, since the structure was relaxed without one, which can move the bonds that set it.", "The undoped values hang on the overlap, and the coefficient above all on the assumption that electrons and holes have the same relaxation time. At 300, 600 and 900 K the two sets disagree even in its sign, so the bands alone don't settle it.", "The values without an axis are for grains of all orientations side by side. It can conduct under 5% as well along c as it does at best, so the coefficient there is of little use, and a few carriers of the other sign can set it.", "The highest power factor is sought among the dopings of 10¹⁷ to 10²¹ per cm³ that give the coefficient the carriers' own sign, and leave the Fermi level within 0.5 eV of the overlap. At 300, 600 and 900 K its coefficient is under 100 μV/K in size, so the carriers' own conduction of heat would leave a poor thermoelectric.", "The remaining notes are on the crystal's structure and ground state.", "Spin–orbit coupling takes the ground state's density of states at the Fermi level from 0.06 to 0.03 per eV per atom."]}, "run_times": {"this_property": ["r²SCAN single point, 2 runs (4 atoms): 8 s (108 k-points) and 41 s (1,936 k-points) on 4 vCPUs (Intel Xeon).", "r²SCAN single point with band energies, 3 runs (4 atoms, 432 k-points): from 11 s (bands at 15 k-points) to 15 s (bands at 209 k-points) on 4 vCPUs (Intel Xeon), summing to 40 s.", "r²SCAN single point with band energies (4 atoms, 432 k-points, bands at 655 k-points): 13 s on 16 vCPUs (Intel Xeon).", "r²SCAN+SOC single point with band energies, 4 runs (4 atoms, 500 k-points): from 20 s (bands at 152 k-points) to 39 s (bands at 202 k-points) on 16 vCPUs (Intel Xeon), summing to 2.0 min.", "BoltzTraP2, band interpolation and Boltzmann transport (4 atoms, 8 bands, 611 irreducible k-points): 23 s on 4 vCPUs (Intel Xeon).", "BoltzTraP2, band interpolation and search for valleys (4 atoms, 8 bands, 611 irreducible k-points): 20 s on 4 vCPUs (Intel Xeon).", "Together these used 44 vCPU-minutes."]}}